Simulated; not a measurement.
{"formula": "Pd7CuAu4", "space_group": "P-1", "property": "Mössbauer parameters", "of": {"nucleus": "197Au"}, "method": {"name": "r²SCAN", "program": "dft", "known_error": "Those of linear gold(I) were 11 to 38% too small, and those of square-planar gold(III) up to 1.9 mm/s off, most of all where the measured one is near zero. These runs use the DFT code's usual PAW data, as the ground state did."}, "notes": ["The hyperfine field rests on the calculated magnetic order, leaves out its orbital and dipolar parts, which can be as large, and isn't given as a value. It has hardly been tested at this nucleus, and may be several times off.", "Spin–orbit coupling is left out, which can move the gradients at and beside Au. In our tests it moved some heavy elements' by next to nothing, and Bi's in Bi₂Se₃ by over half.", "The gradients are those of the magnetic state, whose order, uneven filling of the orbitals or slight distortion can give a site a gradient or an asymmetry that the structure's symmetry forbids.", "Where the asymmetry is near 1, the signs and Vzz's axis say little."], "caution": "Some of these results are doubtful; see the notes after them.", "structure": {"cell": {"a": 4.862, "b": 5.598, "c": 7.387, "alpha": 100.45, "beta": 108.94, "gamma": 90.32}, "sites": [["Pd", "1a", 0, 0, 0], ["Pd", "2i", 0.1656, 0.4176, 0.6729], ["Pd", "2i", 0.3282, 0.829, 0.326], ["Pd", "2i", 0.499, 0.7445, 0.0013], ["Cu", "1c", 0, 0.5, 0], ["Au", "2i", 0.1719, 0.9186, 0.6685], ["Au", "2i", 0.3276, 0.3364, 0.3275]], "relaxed_in": "r²SCAN", "starting_structure": "a calculated one from the Alexandria database"}, "values": {"sites": {"Au1": {"isomer_shift_mm_per_s": null, "quadrupole_splitting_mm_per_s": -0.15, "Vzz_1e21_V_per_m2": -1.28, "asymmetry": 0.9, "Vzz_axis": "at 12° to its shortest bond (to Pd)", "contact_hyperfine_field_T": null}, "Au2": {"isomer_shift_mm_per_s": null, "quadrupole_splitting_mm_per_s": 0.26, "Vzz_1e21_V_per_m2": 2.2, "asymmetry": 0.82, "Vzz_axis": "at 19° to its shortest bond (to Cu)", "contact_hyperfine_field_T": null}}}, "ground_state": {"method": "r²SCAN", "program": "dft", "energy_above_hull_meV_per_atom": 18, "magnetic_order": "ferromagnetic", "kind_of_order_is_decided_in_this_method": false}, "notes_on_the_results": {"notes": ["The parameters are for atoms at rest. Velocities are for the γ ray of 77.3 keV. The splitting has the sign of eQVzz, for the ground level's tabulated quadrupole moment Q of +547 mb (Stone, IAEA, INDC(NDS)-0833, 2021). A site's number counts its element's sites in the structure's order.", "At Au1 the isomer shift comes out as +0.74 mm/s.", "At Au1, a coarser mesh of k-points changes the quadrupole splitting by 0.01 mm/s.", "At Au1 the calculation gives a contact hyperfine field of −3.9 T, counted as positive along the crystal's net spin moment.", "At Au2 the isomer shift comes out as +0.64 mm/s.", "At Au2, a coarser mesh of k-points changes the quadrupole splitting by 0.02 mm/s.", "At Au2 the calculation gives a contact hyperfine field of −4.6 T, counted as positive along the crystal's net spin moment.", "By Löwdin's projections in the DFT code, Au1's d orbitals hold 9.72 electrons, and dxy + dx²−y² − (dxz + dyz)/2 − dz² is 0.00, with z along the axis of Vzz; Au2's d orbitals hold 9.73 electrons, and dxy + dx²−y² − (dxz + dyz)/2 − dz² is −0.01, with z along the axis of Vzz. These counts move charge from anions to cations, so they compare only between sites with like neighbours, and to about 0.03 electron. A positive imbalance makes Vzz more positive, but uneven p orbitals, which aren't counted, often outweigh it.", "The isomer shift is against a source in Pt, from the density at the nucleus by a straight line that is fitted to the measured shifts of 12 sites. It misses those by nearly a fifth of their range, so the shift isn't given as a value.", "The remaining notes are on the crystal's structure and ground state.", "The magnetic order is undecided, since the lowest states are too close to rank with confidence. DFT often gives a metal weak moments that the real one lacks, so this one's may not be real.", "We don't give the band gap with spin–orbit coupling, which is in doubt."]}, "run_times": {"this_property": ["r²SCAN single point with electric field gradients (12 atoms, 1,056 k-points, spin-polarised): 7.0 min on 16 vCPUs (Intel Xeon).", "r²SCAN single point with electric field gradients on a coarser k-mesh as a check (12 atoms, 540 k-points, spin-polarised): 4.7 min on 16 vCPUs (Intel Xeon).", "r²SCAN single point (12 atoms, 540 k-points, spin-polarised): 2.2 min on 16 vCPUs (AMD EPYC).", "Together these used 3.7 vCPU-hours."]}}